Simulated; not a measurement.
{"formula": "Cu3N", "space_group": "Pm-3m", "property": "relaxed structure and ground state", "method": {"name": "OFR2", "program": "VASP 6.6.1", "in_general": "The crystal is relaxed with density functional theory in VASP, a plane-wave PAW code, using OFR2, a meta-GGA functional that takes the density's Laplacian in place of the orbitals' kinetic energy, with spin. DFT starts from a learned potential's guess (PET-MAD or PET-OMat) where that lies near the starting structure, and from the starting structure too where the guess goes far. A few collinear magnetic orders are tried wherever a moment survives, and the relaxation keeps the starting symmetry unless such an order lowers it. All this is at 0 K, for perfectly ordered crystals, without zero-point energy, spin–orbit coupling, a Hubbard U or long-range dispersion forces. VASP gives the energies, forces and stresses, and our own optimiser moves the atoms and the cell, with the stress corrected for the finite cutoff. In our tests 14 of 17 magnets with up to four atoms gave a result, for 4 to 38 core-hours each, and most larger ones hadn't after three hours on 16 CPUs. Its stress missed its energy's slope by enough to move the volumes of elemental H, Mn and Fe by 4 to 5%, and its forces on Zr were noisy by up to 0.08 eV/Å. Two elements that it doesn't take here converged in it to energies that seem too low by over 0.1 eV per atom, and a compound could do the same.", "caveats": ["In our tests this functional took one or more elements, which it isn't run on, to energies that seem too low by over 0.1 eV per atom. A compound could do the same."]}, "structure": {"cell": {"a": 3.776}, "sites": [["Cu", "3c", 0, 0.5, 0.5], ["N", "1b", 0.5, 0.5, 0.5]], "relaxed_in": "OFR2", "starting_structure": "a measured one from the Crystallography Open Database", "before_relaxation": {"space_group": "Pm-3m", "cell": {"a": 3.814}, "sites": [["Cu", "3c", 0, 0.5, 0.5], ["N", "1b", 0.5, 0.5, 0.5]]}}, "values": {"volume_Å3_per_atom": 13.45, "density_g_per_cm3": 6.31, "formation_energy_eV_per_atom": 0.228, "band_gap_eV": 0.12, "least_direct_gap_eV": 0.66, "magnetic_order": "none"}, "measured": ["Measured at an unlisted temperature: a = 3.814 Å (Zachwieja and Jacobs, Journal of the Less-Common Metals 161, 175, 1990; COD 1536894). The relaxed volume is 3.0% smaller."], "notes_on_the_results": {"notes": ["Relaxed Cu₃N: space group Pm-3m, 4 atoms in the primitive cell, 13.45 Å³ per atom, 6.31 g/cm³", "Neighbours: Cu has 2 N at 1.89 Å (180° apart) and 8 Cu at 2.67 Å. N has 6 Cu at 1.89 Å [NCu₆ octahedron].", "Formation energy: 0.228 eV per atom, from fcc Cu (space group Fm-3m) and N₂ molecules.", "Magnetism: no moments survive from a start with parallel spins.", "Band gap (OFR2): 0.12 eV, indirect, from R to M. The least direct gap is 0.66 eV, at a point near k = (0.5, 0.5, 0.29). Here k is in the reciprocal axes of the conventional cell."]}, "run_times": {"this_calculation": ["VASP, OFR2 single point, 2 runs (4 atoms): 44 s (5×5×5 k-mesh, spin-polarised, light settings) and 73 s (500 k-points) on 4 vCPUs.", "The learned potential PET-OMat, finite-difference Hessian to precondition DFT's relaxation, 2 runs (4 atoms): 7 to 9 s each on 4 vCPUs.", "VASP, OFR2 relaxation, 2 runs (4 atoms): 2.6 min (5×5×5 k-mesh, 5 steps) and 2.7 min (500 k-points, 3 steps) on 4 vCPUs.", "VASP, OFR2 single point with band energies (4 atoms, 500 k-points, bands at 99 k-points): 93 s on 4 vCPUs (AMD EPYC).", "Together these used 36 vCPU-minutes."]}}